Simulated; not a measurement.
{"formula": "La4Mg3Ir2", "space_group": "P2/m", "property": "Mössbauer parameters", "of": {"nucleus": "193Ir"}, "method": {"name": "r²SCAN", "program": "dft", "known_error": "These runs use's own PAW data, which differ from the ground state's."}, "notes": ["Spin–orbit coupling is left out, which can move the gradients at and beside Ir. In our tests it moved some heavy elements' by next to nothing, and Bi's in Bi₂Se₃ by over half.", "Where the asymmetry is near 1, the signs and Vzz's axis say little."], "structure": {"cell": {"a": 7.806, "b": 3.974, "c": 8.501, "beta": 106.78}, "sites": [["La", "2m", 0.0806, 0, 0.7163], ["La", "2m", 0.3993, 0, 0.171], ["Mg", "1b", 0, 0.5, 0], ["Mg", "2n", 0.3072, 0.5, 0.5169], ["Ir", "2n", 0.3214, 0.5, 0.8735]], "relaxed_in": "r²SCAN", "starting_structure": "a calculated one, made by putting other elements into a structure from the Materials Project or the Crystallography Open Database and relaxing it with the learned potential PET-OMat"}, "values": {"sites": {"Ir": {"isomer_shift_mm_per_s": 2.42, "quadrupole_splitting_mm_per_s": 4.48, "Vzz_1e21_V_per_m2": 26.2, "asymmetry": 0.82, "Vzz_axis": "along b"}}}, "ground_state": {"method": "r²SCAN", "program": "dft", "energy_above_hull_meV_per_atom": 35, "magnetic_order": "none"}, "notes_on_the_results": {"notes": ["The parameters are for atoms at rest. Velocities are for the γ ray of 73 keV. The splitting has the sign of eQVzz, for the ground level's tabulated quadrupole moment Q of +751 mb (Stone, IAEA, INDC(NDS)-0833, 2021).", "By Löwdin's projections in the DFT code, Ir's d orbitals hold 8.17 electrons, and dxy + dx²−y² − (dxz + dyz)/2 − dz² is +0.02, with z along the axis of Vzz. These counts move charge from anions to cations, so they compare only between sites with like neighbours, and to about 0.03 electron. A positive imbalance makes Vzz more positive, but uneven p orbitals, which aren't counted, often outweigh it.", "The isomer shift is against Ir metal, from the density at the nucleus by a straight line that is fitted to the measured shifts of 7 sites. So few sites make the known error itself unsure, and five of them are complex ions, which we calculated in salts of our own choice."]}, "run_times": {"this_property": ["r²SCAN single point with electric field gradients (9 atoms, 1,560 k-points): 1.7 min on 16 vCPUs (Intel Xeon).", "r²SCAN single point with electric field gradients on a coarser k-mesh as a check (9 atoms, 756 k-points): 1.7 min on 4 vCPUs (Intel Xeon).", "r²SCAN single point (9 atoms, 336 k-points): 15 s on 16 vCPUs (AMD EPYC).", "Together these used 38 vCPU-minutes."]}}